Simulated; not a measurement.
{"formula": "Ge2ON2", "space_group": "Cc", "property": "refractive index and optical absorption", "method": {"name": "r²SCAN by independent particles, moved to HSE06's gap, without excitons, local fields, phonons or spin–orbit coupling", "program": "dft", "known_error": "In our tests on 54 crystals with direct gaps over 1.2 eV, it missed the refractive index measured below the gap by 3% on average, while Abbe numbers were about a quarter too high, and absorption near the edge was often only half the measured."}, "notes": ["The remaining notes are on the crystal's structure and ground state.", "The gap in r²SCAN is typically 20 to 30% too narrow, by our tests."], "caution": "The crystal's structure or ground state is in some doubt; see the notes after the results.", "values": {"refractive_index_at_long_wavelengths": 1.93, "electronic_permittivity": 3.74, "refractive_index_at_589_nm": 1.97, "refractive_index_at_589_nm_by_polarisation": {"along b": 1.93, "nearly perpendicular to the bc plane": 1.95, "at 9° from c": 2.02}, "birefringence_at_long_wavelengths": 0.084, "birefringence_at_589_nm": 0.088, "abbe_number": 38, "onset_of_direct_absorption_at_1_per_μm_eV": 4.75, "onset_above_band_gap_eV": 0.5, "onset_of_direct_absorption_at_10_per_μm_eV": 5.57, "direct_absorption_at_589_nm_per_μm": 0, "efficiency_of_an_ideal_solar_cell_0.5_μm_thick_by_direct_absorption_percent": 0.0}, "measured": ["Measured on Ge2N2O (phase not stated): refractive index 1.8 (film, GeO2 layer nitrided by long ammonia anneal)."], "structure": {"cell": {"a": 9.84, "b": 5.405, "c": 5.899, "beta": 122.33}, "sites": [["Ge", "4a", 0, 0.0728, 0], ["Ge", "4a", 0.1722, 0.4167, 0.491], ["O", "4a", 0.1697, 0.1238, 0.6235], ["N", "4a", 0.0807, 0.3833, 0.1259], ["N", "4a", 0.3807, 0.4798, 0.1396]], "relaxed_in": "r²SCAN", "starting_structure": "a calculated one from the Alexandria database"}, "ground_state": {"method": "r²SCAN", "program": "dft", "energy_above_hull_meV_per_atom": 36, "magnetic_order": "none"}, "notes_on_the_results": {"notes": ["Every transition is moved up by 1.07 eV, which makes the least direct gap 4.45 eV, as in HSE06. The band gap in HSE06 is 4.25 eV, and without phonons nothing is absorbed between the two.", "The transition across r²SCAN's least direct gap, at Γ, is weak: its Kane energy 2|p|²/m is 0.84 eV, as a mean over polarisations. The first transition at that point whose mean Kane energy is 1 eV or more lies 0.43 eV higher.", "Direct absorption that is under 1 per μm, but can still matter in a thick piece, begins at the least direct gap of 4.45 eV.", "Some polarisation reaches 1 per μm at 4.49 eV, and at 4.88 eV all of them do, a spread of 0.39 eV. The first polarisation lies at 48° from c and the last at 20° from c, 68° apart.", "Up to 11 eV, the mean ε₂, smoothed by 0.1 eV, has a peak of 5.0 at 9.7 eV.", "The onsets share the error of HSE06's gap. In our tests on crystals other than halides to which it gave 4 to 6 eV, HSE06 missed 14 measured band gaps by 0.4 eV on average, nearly always too narrow, and 28 edges of absorption by as much, either way.", "The remaining notes are on the crystal's structure and ground state.", "Another structure of this formula, a measured one (COD 1001224) in space group Cmc2_1, lies 31 meV per atom below the crystal."]}, "run_times": {"this_property": ["HSE06 single point with band energies (10 atoms, 48 k-points, bands at 2 k-points): 14 s on 16 vCPUs (AMD EPYC).", "r²SCAN single point with independent-particle optics (10 atoms, 5×5×5 k-mesh, 74 bands, k·p interpolation between the k-points): 37 s on 4 vCPUs (AMD EPYC).", "r²SCAN single point with independent-particle optics (10 atoms, 5×5×5 k-mesh, 1 k-point for the optics, 17 empty bands): 16 s on 4 vCPUs (AMD EPYC).", "Together these used 7.3 vCPU-minutes."]}}